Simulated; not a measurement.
{"formula": "Fr2CuO2", "space_group": "I4/mmm", "property": "electric field gradients and quadrupole couplings", "method": {"name": "r²SCAN+rVV10", "program": "dft", "known_error": "In our tests on 74 crystals, none a known magnet or with a U, 83 quadrupole couplings lay typically 10% from the measured ones, but small ones can be far off, and in four salts with nearly degenerate d orbitals Fe's Mössbauer splittings were mostly 1.6 to 3 times too large."}, "notes": ["The gradients are for atoms at rest. Vzz is the tensor's principal value of largest size. A coupling is the size of eQVzz/h, for the isotope's tabulated quadrupole moment Q (Stone, IAEA, INDC(NDS)-0833, 2021).", "We haven't compared a gradient at Fr with measurement, so the known error doesn't cover it.", "The gradients are those of the magnetic state, whose order, uneven filling of the orbitals or slight distortion can give a site a gradient or an asymmetry that the structure's symmetry forbids. Where it makes a site's atoms differ, the largest is given. An NQR line leaves out the hyperfine field of that order, which would split it.", "The values leave out spin–orbit coupling.", "The remaining notes are on the crystal's structure and ground state.", "Nearly all the compounds of Fr from which the hull is built are copies of like elements' compounds, so a missing competing phase is likelier than usual.", "r²SCAN binds monovalent Cu in oxides too weakly against divalent Cu and the metal, by about 0.1 eV for each Cu atom in our test against measurement. So it makes Cu₂O unstable against CuO and Cu, though the real one is stable.", "Without a U, r²SCAN+rVV10 can turn an insulating oxide or halide with moments into a metal.", "r²SCAN+rVV10 can give a metal moments that are too large, or that the real one lacks, and can choose the wrong order."], "caution": "Some of these results are doubtful; see the notes after them.", "structure": {"cell": {"a": 4.38, "c": 13.868}, "sites": [["Fr", "4e", 0, 0, 0.3473], ["Cu", "2a", 0, 0, 0], ["O", "4e", 0, 0, 0.1239]], "relaxed_in": "r²SCAN+rVV10", "starting_structure": "a guess, made by putting other elements into another crystal's structure, with its cell estimated from like compounds, by learned potentials and a fit to DFT's volumes"}, "values": {"sites": {"Fr": {"Vzz_1e21_V_per_m2": 15.9, "asymmetry": 0.0}, "Cu": {"Vzz_1e21_V_per_m2": -10.8, "asymmetry": 0.0, "Vzz_axis": "along c (towards a neighbouring O)", "isotope": "63Cu", "quadrupole_coupling_size_MHz": 57.3, "highest_NQR_line_MHz": 28.7}, "O": {"Vzz_1e21_V_per_m2": 0.76, "asymmetry": 0.0, "isotope": "17O", "quadrupole_coupling_size_MHz": 0.47, "highest_NQR_line_MHz": 0.141}}}, "ground_state": {"method": "r²SCAN+rVV10", "program": "dft", "energy_above_hull_meV_per_atom": 51, "magnetic_order": "ferromagnetic", "kind_of_order_is_decided_in_this_method": false}, "notes_on_the_results": {"notes": ["By Löwdin's projections, Cu's d orbitals hold 9.38 electrons, and dxy + dx²−y² − (dxz + dyz)/2 − dz² is +0.44, with z along the axis of Vzz. These counts move charge from anions to cations, so they compare only between sites with like neighbours, and to about 0.03 electron. A positive imbalance makes Vzz more positive, but uneven p orbitals, which aren't counted, often outweigh it.", "At Fr and O, a coarser mesh of k-points may change the gradient by up to a quarter, or by 0.04 × 10²¹ V/m² where it is small.", "The remaining notes are on the crystal's structure and ground state.", "The magnetic order is undecided, since the lowest states are too close to rank with confidence."]}, "run_times": {"this_property": ["r²SCAN+rVV10 single point with electric field gradients, 2 runs (5 atoms, spin-polarised): 40 s (1,728 k-points) and 67 s (3,087 k-points) on 16 vCPUs (Intel Xeon).", "r²SCAN+rVV10 single point (5 atoms, 784 k-points, spin-polarised): 70 s on 4 vCPUs (Intel Xeon).", "Together these used 33 vCPU-minutes."]}}